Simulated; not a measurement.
{"formula": "BaAg2SnS4", "space_group": "I222", "property": "relaxed structure and ground state", "method": {"name": "r²SCANh", "program": "dft", "in_general": "The crystal is relaxed with density functional theory in a plane-wave PAW code, using r²SCANh, a hybrid of r²SCAN with a tenth of exact exchange, with spin. DFT starts from a learned potential's guess (PET-MAD or PET-OMat) where that lies near the starting structure, and from the starting structure too where the guess goes far. A few collinear magnetic orders are tried wherever a moment survives, and the relaxation keeps the starting symmetry unless such an order lowers it. All this is at 0 K, for perfectly ordered crystals, without zero-point energy, spin–orbit coupling, a Hubbard U or long-range dispersion forces. Here r²SCAN relaxes each crystal first and searches its magnetic orders. r²SCANh then relaxes it again on a coarser k-mesh, and its energy is corrected to the usual mesh by the change that r²SCAN shows between the two. That leaves an error of about 2 meV per atom in an insulator, and up to 20 in a metal. Where both functionals give a crystal no moments and a gap of over 0.15 eV, and r²SCAN shows that the coarser mesh displaces its structure, that is corrected in the same way."}, "structure": {"cell": {"a": 6.856, "b": 7.229, "c": 8.184}, "sites": [["Ag", "4i", 0, 0, 0.3102], ["Ba", "2b", 0.5, 0, 0], ["Sn", "2d", 0, 0.5, 0], ["S", "8k", 0.2023, 0.3089, 0.169]], "relaxed_in": "r²SCANh", "starting_structure": "a measured one from the Crystallography Open Database", "before_relaxation": {"space_group": "I222", "cell": {"a": 6.854, "b": 7.127, "c": 8.117}, "sites": [["Ag", "4i", 0, 0, 0.2959], ["Ba", "2b", 0.5, 0, 0], ["Sn", "2d", 0, 0.5, 0], ["S", "8k", 0.2016, 0.3057, 0.1681]]}}, "values": {"volume_Å3_per_atom": 25.35, "density_g_per_cm3": 4.91, "formation_energy_eV_per_atom": -0.962, "band_gap_eV": 1.42, "least_direct_gap_eV": 1.98, "magnetic_order": "none"}, "measured": ["Measured at an unlisted temperature: a = 6.854 Å, b = 7.127 Å and c = 8.117 Å (Teske and Vetter, Zeitschrift für anorganische und allgemeine Chemie 427, 200, 1976; COD 1509717). The relaxed volume is 2.3% larger. In the measured cell, the relaxed fractional coordinates put every atom within 0.12 Å of its measured place."], "notes_on_the_results": {"notes": ["Relaxed BaAg₂SnS₄: space group I222, 8 atoms in the primitive cell, 25.35 Å³ per atom, 4.91 g/cm³", "Neighbours: Ag has 4 S (2 at 2.47 and 2 at 2.87 Å, the nearest two 172° apart) and 1 Ag at 3.11 Å [AgS₄, with angles of 90, 94, 133 and 172°]. Ba has 8 S (4 at 3.33 and 4 at 3.34 Å) [BaS₈ triangular dodecahedron]. Sn has 4 S at 2.40 Å [SnS₄ tetrahedron]. S has 1 Sn at 2.40 Å, 2 Ag at 2.47 and 2.87 Å and 2 Ba at 3.33 and 3.34 Å. The shortest Ag–Sn distance is 3.76 Å and Ag–Ba 3.93 Å.", "DFT ends in this structure both from the starting structure and from a learned potential's guess.", "Formation energy: −0.962 eV per atom, from fcc Ag (space group Fm-3m), bcc Ba (space group Im-3m), grey Sn (space group Fd-3m) and orthorhombic S₈ (space group Fddd).", "Magnetism: no moments. No lower state with moments came from a search in r²SCAN, or from a start with high spins in r²SCANh.", "r²SCAN had relaxed the crystal to 25.39 Å³ per atom.", "Band gap (r²SCANh): 1.42 eV, indirect, from the zone-boundary point k = (0, 0, 1) to Γ. The least direct gap is 1.98 eV, at the zone-boundary point k = (0, 0, 1). On this structure r²SCAN's gap is 0.84 eV, and its least direct gap is 1.38 eV. Here k is in the reciprocal axes of the conventional cell."]}, "run_times": {"this_calculation": ["r²SCAN single point, 7 runs (8 atoms): from 6 s (45 k-points) to 13 s (192 k-points) on 4 vCPUs (AMD EPYC), summing to 75 s.", "r²SCAN relaxation, 2 runs (8 atoms): 13 s (96 k-points, 4 steps) and 13 s (4×4×4 k-mesh, 5 steps) on 4 vCPUs (AMD EPYC).", "r²SCANh single point, 3 runs (8 atoms): from 14 s (45 k-points) to 39 s (45 k-points, spin-polarised) on 16 vCPUs (AMD EPYC), summing to 67 s.", "r²SCANh single point, 2 runs (8 atoms, 45 k-points): 25 s and 1.9 min (spin-polarised) on 16 vCPUs (AMD EPYC).", "PBEsol+U single point (8 atoms, 16 k-points, spin-polarised): 8 s on 4 vCPUs (Intel Xeon).", "r²SCANh relaxation (8 atoms, 45 k-points, 5 steps): 26 s on 16 vCPUs (AMD EPYC).", "r²SCAN single point with band energies, 2 runs (8 atoms, 5×5×5 k-mesh): 8 s (bands at 8 k-points) and 19 s (bands at 102 k-points) on 4 vCPUs (AMD EPYC).", "Together these used 70 vCPU-minutes."]}}